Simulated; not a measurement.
{"formula": "Ta4Co2N", "space_group": "Fd-3m", "property": "orbital make-up of the electronic states", "method": {"name": "r²SCAN, with Löwdin's projections of the states", "program": "our DFT code", "known_error": "In our tests on 61 crystals, our DFT code and VASP agreed within 0.05 eV on a centre and 1 point on a share nine times in ten, but another choice of orbitals often changes a share by 10 to 60% of itself, and typically moves a centre by 0.1 eV, or by 0.3 for an early metal's d and 0.7 for a metal's p."}, "notes": ["Our DFT code projects the states on free atoms' orbitals, made orthogonal by Löwdin's method, and our own script averages over energy, so counts and shares are approximate.", "A shell's centre is the mean energy of the middle 80% of its filled states, over all its element's atoms, and its marks are the means around their 10% and 90% points. Its count includes its share of the bonds, so a formally empty shell has one too.", "What a shell has below the lowest energy that is counted, as in the 2s bands of N, O and F, is left out, so its count can be short.", "Energies are from the Fermi level, and states are counted down to −12 eV. A shell may have gaps between its marks, so its centre is a mean and needn't be a level. Weight in a distant band can pull a mark far out, and the centre too.", "Densities of states are of both spins, and are converged to about 5%, except beside narrow peaks and in dips. Those at the Fermi level are averaged over about 0.1 eV, so beside a steep edge they take in its tail.", "The rest of the states lies in shells that aren't named, such as most elements' outer s, or in no orbital, as between the atoms. Most metals' empty p shells aren't projected on, so their neighbours' counts and shares take in part of that weight.", "These states are calculated without spin–orbit coupling, which would split Ta 5d.", "The remaining notes are on the crystal's structure and ground state.", "r²SCAN can give a metal moments that are too large, or that the real one lacks, and can choose the wrong order."], "structure": {"origin_choice": 2, "cell": {"a": 11.552}, "sites": [["Ta", "16c", 0, 0, 0], ["Ta", "48f", 0.4376, 0.125, 0.125], ["Co", "32e", 0.208, 0.208, 0.208], ["N", "16d", 0.5, 0.5, 0.5]], "relaxed_in": "r²SCAN", "starting_structure": "a calculated one from the Materials Project"}, "values": {"filled_shells": {"Ta 5d": {"electrons_per_atom": 3.9, "centre_eV": -2.79, "lower_mark_eV": -6.0, "upper_mark_eV": -0.6}, "Co 3d": {"electrons_per_atom": 7.8, "centre_eV": -2.42, "lower_mark_eV": -4.0, "upper_mark_eV": -0.7}, "N 2p": {"electrons_per_atom": 4.1, "centre_eV": -6.54, "lower_mark_eV": -8.0, "upper_mark_eV": -4.0}}, "states_at_the_fermi_level_per_eV_per_atom": 0.49, "mean_states_per_eV_per_atom_in_ranges_from_the_fermi_level": {"−1.5 to 0 eV": 0.84, "−0.3 to 0 eV": 0.59, "0 to 0.3 eV": 0.43, "0 to 1.5 eV": 0.6}, "shares_at_the_fermi_level_percent": {"Ta 5d": 53, "Co 3d": 40, "N 2p": 1, "the rest": 7}, "states_at_the_fermi_level_per_eV_per_atom_of_its_element": {"Ta 5d": 0.45, "Co 3d": 0.68, "N 2p": 0.031}}, "ground_state": {"method": "r²SCAN", "program": "our DFT code", "energy_above_hull_meV_per_atom": 0, "magnetic_order": "ferromagnetic"}, "notes_on_the_results": {"notes": ["Within 1.5 eV of the Fermi level the density of states, per eV and atom and averaged over about 0.1 eV, is highest (1.10) at +0.50 eV. It stays above half of that from +0.28 to +0.72 eV. Within 1.5 eV of the Fermi level it is lowest (0.40) at +0.20 eV."]}, "run_times": {"this_property": ["Our DFT code, r²SCAN single point with density of states (28 atoms, 6×6×6 k-mesh, 10×10×10 k-mesh for the density of states, spin-polarised): 96 s on 16 vCPUs (AMD EPYC)."]}}